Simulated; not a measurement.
{"formula": "Sr3PtSn3", "space_group": "C2/m", "property": "electric field gradients and quadrupole couplings", "method": {"name": "r²SCAN", "program": "dft", "known_error": "These runs use's own PAW data, which differ from the ground state's."}, "notes": ["The gradients are for atoms at rest. Vzz is the tensor's principal value of largest size. A coupling is the size of eQVzz/h, for the isotope's tabulated quadrupole moment Q (Stone, IAEA, INDC(NDS)-0833, 2021). A site's number counts its element's sites in the structure's order.", "Spin–orbit coupling is left out, which can move the gradients at and beside Pt and Sn. In our tests it moved some heavy elements' by next to nothing, and Bi's in Bi₂Se₃ by over half.", "We haven't compared a gradient at Pt with measurement, so the known error doesn't cover it."], "caution": "Some of these results are doubtful; see the notes after them.", "values": {"sites": {"Sr1": {"Vzz_1e21_V_per_m2": -2.28, "asymmetry": 0.39, "isotope": "87Sr", "quadrupole_coupling_size_MHz": 16.8, "highest_NQR_line_MHz": 2.76}, "Sr2": {"Vzz_1e21_V_per_m2": 1.32, "asymmetry": 0.88, "isotope": "87Sr", "quadrupole_coupling_size_MHz": 9.73, "highest_NQR_line_MHz": 1.52}, "Sr3": {"Vzz_1e21_V_per_m2": -1.94, "asymmetry": 0.18, "isotope": "87Sr", "quadrupole_coupling_size_MHz": 14.3, "highest_NQR_line_MHz": 2.38}, "Pt": {"Vzz_1e21_V_per_m2": 15.9, "asymmetry": 0.18, "Vzz_axis": "towards a neighbouring Sn"}, "Sn1": {"Vzz_1e21_V_per_m2": 15.9, "asymmetry": 0.6}, "Sn2": {"Vzz_1e21_V_per_m2": 16.4, "asymmetry": 0.98}, "Sn3": {"Vzz_1e21_V_per_m2": 18.5, "asymmetry": 0.32}}}, "structure": {"cell": {"a": 11.837, "b": 4.826, "c": 15.813, "beta": 109.9}, "sites": [["Sr", "4i", 0.0265, 0, 0.3858], ["Sr", "4i", 0.0994, 0, 0.9193], ["Sr", "4i", 0.2438, 0, 0.2374], ["Pt", "4i", 0.2541, 0, 0.6069], ["Sn", "4i", 0.343, 0, 0.4622], ["Sn", "4i", 0.3882, 0, 0.9218], ["Sn", "4i", 0.4592, 0, 0.7591]], "relaxed_in": "r²SCAN", "starting_structure": "a calculated one from the Alexandria database"}, "ground_state": {"method": "r²SCAN", "program": "dft", "energy_above_hull_meV_per_atom": 14, "magnetic_order": "none"}, "notes_on_the_results": {"notes": ["By Löwdin's projections in the DFT code, Pt's d orbitals hold 9.08 electrons, and dxy + dx²−y² − (dxz + dyz)/2 − dz² is −0.02, with z along the axis of Vzz. These counts move charge from anions to cations, so they compare only between sites with like neighbours, and to about 0.03 electron. A positive imbalance makes Vzz more positive, but uneven p orbitals, which aren't counted, often outweigh it.", "The gradient at Pt is what is left of large parts that cancel.", "At Sr1, Sr2, Sr3, Sn1, Sn2 and Sn3, a coarser mesh of k-points may change the gradient by up to a quarter, or by 0.04 × 10²¹ V/m² where it is small.", "Where the asymmetry is near 1, Vzz's sign and axis say little."]}, "run_times": {"this_property": ["r²SCAN single point with electric field gradients (14 atoms, 432 k-points): 25 s on 16 vCPUs (AMD EPYC).", "r²SCAN single point with electric field gradients on a coarser k-mesh as a check (14 atoms, 240 k-points): 2.3 min on 4 vCPUs (Intel Xeon).", "r²SCAN single point (14 atoms, 240 k-points): 28 s on 16 vCPUs (AMD EPYC).", "Together these used 23 vCPU-minutes."]}}